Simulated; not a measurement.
{"formula": "C20H11N3", "space_group": "P-1", "property": "electric field gradients and quadrupole couplings", "method": {"name": "r²SCAN+rVV10", "program": "dft", "known_error": "In our tests on 74 crystals, 83 quadrupole couplings of various elements lay typically 10% from the measured ones, and within 25% four times in five, though small ones can be far off."}, "notes": ["The gradients are for atoms at rest. Vzz is the tensor's principal value of largest size. A coupling is the size of eQVzz/h, for the isotope's tabulated quadrupole moment Q (Stone, IAEA, INDC(NDS)-0833, 2021). A site's number counts its element's sites in the structure's order.", "Our tests had no ²H, and no ¹⁴N in a molecule. Where water or a CH₃, NH₃ or NH₄ group turns, a measured coupling is an average, and can be far smaller."], "caution": "The crystal's structure or ground state is in some doubt; see the notes after the results.", "structure": {"cell": {"a": 7.316, "b": 9.207, "c": 10.521, "alpha": 75.9, "beta": 74.78, "gamma": 81.16}, "sites": [["C", "2i", 0.1066, 0.4385, 0.1857], ["C", "2i", 0.1583, 0.6225, 0.2945], ["C", "2i", 0.1693, 0.7592, 0.4591], ["C", "2i", 0.1862, 0.5728, 0.1769], ["C", "2i", 0.1905, 0.0816, 0.8369], ["C", "2i", 0.1976, 0.1673, 0.9258], ["C", "2i", 0.2087, 0.7531, 0.3217], ["C", "2i", 0.2106, 0.8847, 0.4917], ["C", "2i", 0.243, 0.0581, 0.5983], ["C", "2i", 0.2437, 0.1386, 0.6969], ["C", "2i", 0.259, 0.3122, 0.8774], ["C", "2i", 0.2868, 0.0075, 0.3904], ["C", "2i", 0.2869, 0.641, 0.0467], ["C", "2i", 0.2883, 0.8747, 0.2205], ["C", "2i", 0.3034, 0.287, 0.6471], ["C", "2i", 0.3051, 0.118, 0.4589], ["C", "2i", 0.3097, 0.3709, 0.7412], ["C", "2i", 0.3259, 1.0006, 0.2541], ["C", "2i", 0.3585, 0.347, 0.5057], ["C", "2i", 0.3638, 0.2643, 0.4128], ["H", "2i", 0.0836, 0.5472, 0.3827], ["H", "2i", 0.1074, 0.6671, 0.5364], ["H", "2i", 0.1261, 0.8502, 0.7038], ["H", "2i", 0.1472, 0.9684, 0.8747], ["H", "2i", 0.1571, 0.1236, 0.0335], ["H", "2i", 0.2663, 0.3781, 0.9478], ["H", "2i", 0.3188, 0.8688, 0.1155], ["H", "2i", 0.354, 0.484, 0.7049], ["H", "2i", 0.3863, 0.0933, 0.1766], ["H", "2i", 0.3985, 0.461, 0.473], ["H", "2i", 0.4129, 0.3086, 0.3056], ["N", "2i", 0.0383, 0.3292, 0.1969], ["N", "2i", 0.1878, 0.9177, 0.6161], ["N", "2i", 0.3705, 0.6905, 0.9386]], "relaxed_in": "r²SCAN+rVV10", "starting_structure": "a measured one from the Crystallography Open Database"}, "values": {"sites": {"C1": {"Vzz_1e21_V_per_m2": -3.43, "asymmetry": 0.08}, "C2": {"Vzz_1e21_V_per_m2": 4.02, "asymmetry": 0.12}, "C3": {"Vzz_1e21_V_per_m2": 2.46, "asymmetry": 0.13}, "C4": {"Vzz_1e21_V_per_m2": 1.85, "asymmetry": 0.51}, "C5": {"Vzz_1e21_V_per_m2": 2.78, "asymmetry": 0.25}, "C6": {"Vzz_1e21_V_per_m2": 3.0, "asymmetry": 0.09}, "C7": {"Vzz_1e21_V_per_m2": 1.96, "asymmetry": 0.46}, "C8": {"Vzz_1e21_V_per_m2": -2.68, "asymmetry": 0.17}, "C9": {"Vzz_1e21_V_per_m2": -2.79, "asymmetry": 0.29}, "C10": {"Vzz_1e21_V_per_m2": 2.03, "asymmetry": 0.36}, "C11": {"Vzz_1e21_V_per_m2": 3.09, "asymmetry": 0.13}, "C12": {"Vzz_1e21_V_per_m2": 2.36, "asymmetry": 0.23}, "C13": {"Vzz_1e21_V_per_m2": -3.3, "asymmetry": 0.05}, "C14": {"Vzz_1e21_V_per_m2": 2.48, "asymmetry": 0.32}, "C15": {"Vzz_1e21_V_per_m2": 2.82, "asymmetry": 0.17}, "C16": {"Vzz_1e21_V_per_m2": 1.69, "asymmetry": 0.33}, "C17": {"Vzz_1e21_V_per_m2": 2.76, "asymmetry": 0.32}, "C18": {"Vzz_1e21_V_per_m2": 2.96, "asymmetry": 0.18}, "C19": {"Vzz_1e21_V_per_m2": 2.18, "asymmetry": 0.43}, "C20": {"Vzz_1e21_V_per_m2": 2.97, "asymmetry": 0.25}, "H1": {"Vzz_1e21_V_per_m2": 2.81, "asymmetry": 0.09, "isotope": "2H", "quadrupole_coupling_size_MHz": 0.195, "highest_NQR_line_MHz": 0.15}, "H2": {"Vzz_1e21_V_per_m2": 2.9, "asymmetry": 0.08, "isotope": "2H", "quadrupole_coupling_size_MHz": 0.2, "highest_NQR_line_MHz": 0.154}, "H3": {"Vzz_1e21_V_per_m2": 3.34, "asymmetry": 0.17, "isotope": "2H", "quadrupole_coupling_size_MHz": 0.231, "highest_NQR_line_MHz": 0.183}, "H4": {"Vzz_1e21_V_per_m2": 2.86, "asymmetry": 0.08, "isotope": "2H", "quadrupole_coupling_size_MHz": 0.197, "highest_NQR_line_MHz": 0.152}, "H5": {"Vzz_1e21_V_per_m2": 2.88, "asymmetry": 0.05, "isotope": "2H", "quadrupole_coupling_size_MHz": 0.199, "highest_NQR_line_MHz": 0.152}, "H6": {"Vzz_1e21_V_per_m2": 2.95, "asymmetry": 0.05, "isotope": "2H", "quadrupole_coupling_size_MHz": 0.204, "highest_NQR_line_MHz": 0.156}, "H7": {"Vzz_1e21_V_per_m2": 2.88, "asymmetry": 0.09, "isotope": "2H", "quadrupole_coupling_size_MHz": 0.199, "highest_NQR_line_MHz": 0.154}, "H8": {"Vzz_1e21_V_per_m2": 2.86, "asymmetry": 0.06, "isotope": "2H", "quadrupole_coupling_size_MHz": 0.198, "highest_NQR_line_MHz": 0.151}, "H9": {"Vzz_1e21_V_per_m2": 2.83, "asymmetry": 0.06, "isotope": "2H", "quadrupole_coupling_size_MHz": 0.195, "highest_NQR_line_MHz": 0.149}, "H10": {"Vzz_1e21_V_per_m2": 2.9, "asymmetry": 0.07, "isotope": "2H", "quadrupole_coupling_size_MHz": 0.201, "highest_NQR_line_MHz": 0.154}, "H11": {"Vzz_1e21_V_per_m2": 2.82, "asymmetry": 0.06, "isotope": "2H", "quadrupole_coupling_size_MHz": 0.195, "highest_NQR_line_MHz": 0.149}, "N1": {"Vzz_1e21_V_per_m2": -7.26, "asymmetry": 0.41, "Vzz_axis": "towards a neighbouring C", "isotope": "14N", "quadrupole_coupling_size_MHz": 3.59, "highest_NQR_line_MHz": 3.06}, "N2": {"Vzz_1e21_V_per_m2": -6.85, "asymmetry": 0.27, "Vzz_axis": "at 88° to the line to its nearest atom, an H", "isotope": "14N", "quadrupole_coupling_size_MHz": 3.39, "highest_NQR_line_MHz": 2.77}, "N3": {"Vzz_1e21_V_per_m2": -7.89, "asymmetry": 0.27, "Vzz_axis": "towards a neighbouring C", "isotope": "14N", "quadrupole_coupling_size_MHz": 3.9, "highest_NQR_line_MHz": 3.19}}}, "ground_state": {"method": "r²SCAN+rVV10", "program": "dft", "energy_above_hull_meV_per_atom": 233, "magnetic_order": "none"}, "notes_on_the_results": {"notes": ["By Löwdin's projections, N1's p orbital along the axis of Vzz holds 1.48 electrons, and the two across it 1.13 each on average; N2's p orbital along the axis of Vzz holds 1.56 electrons, and the two across it 1.24 each on average; N3's p orbital along the axis of Vzz holds 1.49 electrons, and the two across it 1.11 each on average. These counts move charge from anions to cations, so they compare only between sites with like neighbours, and to about 0.03 electron. In our tests such counts followed large changes of a gradient, but not always those of about 10%.", "The remaining notes are on the crystal's structure and ground state.", "In our tests on crystals of molecules, so narrow a gap in r²SCAN+rVV10 was typically 25 to 40% narrower than HSE06's, which may itself be too narrow."]}, "run_times": {"this_property": ["r²SCAN+rVV10 single point with electric field gradients (68 atoms, 72 k-points): 40 s on 16 vCPUs (Intel Xeon).", "r²SCAN+rVV10 single point (68 atoms, 72 k-points): 69 s on 16 vCPUs (Intel Xeon).", "Together these used 29 vCPU-minutes."]}}